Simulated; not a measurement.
{"material": "amorphous Si₀.₈Tm₀.₂O₁.₉ on In₂AsP", "family": "amorphous insulators on silicon, germanium and other cubic channels", "design": {"channel": "In2AsP", "host": "Si", "guest": "Tm", "share": 0.2, "nitrogen": 0}, "what": "one periodic stack of amorphous Si₀.₈Tm₀.₂O₁.₉ and In₂AsP(001), with two interfaces", "formula": "In48Tm12As20O126P20Si48", "method": "A stack is periodic, with two abrupt interfaces on In₂AsP(001), and has no native oxide, interlayer, hydrogen or fixed charge. Both of the channel's faces end in In. The insulator has just enough extra anions to take the electrons of the faces' cut bonds. The channel is an unstrained, ordered cell of eight atoms, and not a random alloy. The insulator was melted and quenched between the faces by the learned potential PET-MAD, with every mass set to 25 u, under restraints that keep the channel whole, its back bonds free of anions, the anions apart and the film unpolarised. Then r²SCAN relaxed it for up to about eight steps at one k-point, with the channel's inner planes held, and lined up the two sides by the potentials at their atoms. The insulator's edges are medians over 6 cells of the glass alone, which PET-MAD quenched and r²SCAN relaxed. They are from PBE0 with 1/ε∞ of exact exchange, in one snapshot of PET-MAD's zero-point and 300 K vibrations. The channel's edges are HSE06's at r²SCAN's lattice, with the valence edge raised as spin–orbit coupling raises r²SCAN's. The code is our DFT code, but for the channel's lattice and spin–orbit shift and the glass's ε∞, which are VASP's.", "check_against_measurements": {"summary": "This method failed its check, against internal photoemission from one group on 12 channels and photoemission from seven groups on silicon. Between channels, a change in the insulator's conduction edge over the channel's valence edge was 0.68 eV off (root mean square), where 0.5 was allowed and predicting no change gives 0.70. A change of insulator was 0.69 eV off for electrons, against 0.64, and 0.87 for holes, against 0.92. Without silica, both were about twice as far off as predicting no change. Against internal photoemission, the conduction edges of insulators other than silica lay 0.5 eV too low on silicon, on average, and 0.5 eV too high on germanium. Barriers for holes were 0.7 eV too high on average, and Al₂O₃'s and HfO₂'s on silicon 0.9 to 2.3 eV too high. Nine of the alloy channels weren't compared, SiGe among them. The channel's gap, which the barrier for electrons subtracts, is unchecked, as are the density, the permittivity and the bonds.", "properties": {}}, "known_limit": "Where our DFT code holds a lanthanide's 4f shell in the core, it uses pslibrary's PAW files with an added f projector. That projector was set by agreement with VASP, so a repeat in VASP isn't wholly independent.", "caveats": ["The potential feels no long-range field, and it sets where the ions near the interface end up, and so the interface's dipole. Melting eight pairs again in r²SCAN moved their mean barriers by up to 0.7 eV, and the standard errors leave that out.", "A stack has a gap if r²SCAN gives it over 0.3 eV at its one k-point. The others are averaged in, and the mean is unsound if they are the majority.", "The learned potential treated Tm as Lu. DFT has Tm with its 4f shell in the core, so the edges leave out any 4f levels.", "By our own rule, a cell is partly crystallised if its cations' strongest Bragg peak is over half a perfect crystal's. Glassy ones have 0.15 to 0.4 of it, and some lie between.", "The hybrid's gaps of these glasses can miss those of real films by about 2 eV either way. Silica's is 9.9 eV against a measured 8.9 (Afanas'ev and Stesmans, 2000)."], "this_stack": {"electron_barrier_ev": 4.025, "hole_barrier_ev": 3.64, "r2scan_gap_at_one_k_point_ev": 1.243}, "mean_of_all_stacks": {"electron_barrier_ev": 4.36, "hole_barrier_ev": 3.303, "percent_with_a_gap": 100.0}, "partly_crystallised": false, "strongest_bragg_peak_of_the_cations": 0.208, "mean_atom_of_the_channel_faces": {"bonds_to_insulator_anions": 2.375, "bonds_to_insulator_cations": 0.25, "bonds_along_the_face": 0.125, "share_with_under_four_bonds": 0.0}, "largest_force_left_ev_angstrom": 0.228, "quench_ps": 13.8, "structure_from_learned_potential": {"lattice_angstrom": [[12.012, 0.0, 0.0], [0.0, 12.012, 0.0], [0.0, 0.0, 35.526]], "sites_fractional": [["In", 0.0116, 0.0146, 0.4277], ["In", 0.2452, 0.2531, 0.4204], ["In", 0.0302, 0.526, 0.4273], ["In", 0.1857, 0.7358, 0.4198], ["In", 0.5369, 0.0168, 0.4292], ["In", 0.7099, 0.2553, 0.4348], ["In", 0.4704, 0.4925, 0.3999], ["In", 0.7867, 0.7866, 0.4146], ["P", 0.1219, 0.3794, 0.38], ["As", 0.3839, 0.1181, 0.3837], ["P", 0.1166, 0.8904, 0.3778], ["As", 0.3566, 0.6527, 0.3731], ["P", 0.6255, 0.3713, 0.3802], ["As", 0.8616, 0.1374, 0.3887], ["P", 0.63, 0.883, 0.3806], ["As", 0.8872, 0.6251, 0.3785], ["In", 0.9972, 0.2504, 0.3411], ["In", 0.2527, 0.0035, 0.3381], ["In", 0.0064, 0.7523, 0.3359], ["In", 0.241, 0.498, 0.3366], ["In", 0.5024, 0.2433, 0.3379], ["In", 0.7535, 0.0109, 0.3393], ["In", 0.5112, 0.7592, 0.3366], ["In", 0.7518, 0.5032, 0.3383], ["P", 0.125, 0.125, 0.2958], ["As", 0.375, 0.375, 0.2958], ["P", 0.125, 0.625, 0.2958], ["As", 0.375, 0.875, 0.2958], ["P", 0.625, 0.125, 0.2958], ["As", 0.875, 0.375, 0.2958], ["P", 0.625, 0.625, 0.2958], ["As", 0.875, 0.875, 0.2958], ["In", 0.004, 0.0, 0.2536], ["In", 0.246, 0.25, 0.2536], ["In", 0.004, 0.5, 0.2536], ["In", 0.246, 0.75, 0.2536], ["In", 0.504, 0.0, 0.2536], ["In", 0.746, 0.25, 0.2536], ["In", 0.504, 0.5, 0.2536], ["In", 0.746, 0.75, 0.2536], ["P", 0.125, 0.375, 0.2113], ["As", 0.375, 0.125, 0.2113], ["P", 0.125, 0.875, 0.2113], ["As", 0.375, 0.625, 0.2113], ["P", 0.625, 0.375, 0.2113], ["As", 0.875, 0.125, 0.2113], ["P", 0.625, 0.875, 0.2113], ["As", 0.875, 0.625, 0.2113], ["In", 0.004, 0.25, 0.1691], ["In", 0.246, 0.0, 0.1691], ["In", 0.004, 0.75, 0.1691], ["In", 0.246, 0.5, 0.1691], ["In", 0.504, 0.25, 0.1691], ["In", 0.746, 0.0, 0.1691], ["In", 0.504, 0.75, 0.1691], ["In", 0.746, 0.5, 0.1691], ["P", 0.125, 0.125, 0.1268], ["As", 0.375, 0.375, 0.1268], ["P", 0.125, 0.625, 0.1268], ["As", 0.375, 0.875, 0.1268], ["P", 0.625, 0.125, 0.1268], ["As", 0.875, 0.375, 0.1268], ["P", 0.625, 0.625, 0.1268], ["As", 0.875, 0.875, 0.1268], ["In", 0.0022, 0.0022, 0.0847], ["In", 0.2401, 0.2527, 0.088], ["In", 0.9884, 0.513, 0.085], ["In", 0.2448, 0.7528, 0.0858], ["In", 0.508, 0.9956, 0.0874], ["In", 0.7426, 0.2574, 0.0811], ["In", 0.5053, 0.5038, 0.0857], ["In", 0.7447, 0.7518, 0.082], ["P", 0.1037, 0.3689, 0.0508], ["As", 0.3843, 0.1342, 0.0525], ["P", 0.1335, 0.8855, 0.0448], ["As", 0.3759, 0.6288, 0.0431], ["P", 0.6146, 0.3901, 0.0393], ["As", 0.873, 0.1224, 0.0399], ["P", 0.6081, 0.8725, 0.0398], ["As", 0.8681, 0.6325, 0.034], ["In", 0.0046, 0.2521, 0.0003], ["In", 0.2654, 0.0212, 0.0054], ["In", 0.0436, 0.7354, 0.0028], ["In", 0.2482, 0.4737, 0.0169], ["In", 0.4788, 0.2559, 0.0005], ["In", 0.7201, 0.0133, 0.0024], ["In", 0.4647, 0.7735, 0.9943], ["In", 0.6985, 0.5302, 0.9918], ["O", 0.2557, 0.3958, 0.6542], ["O", 0.7885, 0.6962, 0.4657], ["O", 0.5288, 0.2561, 0.6059], ["O", 0.7903, 0.8163, 0.5995], ["O", 0.6552, 0.8807, 0.7914], ["O", 0.1503, 0.5868, 0.985], ["O", 0.2908, 0.4843, 0.504], ["O", 0.0345, 0.9402, 0.868], ["Si", 0.596, 0.8567, 0.5048], ["O", 0.3706, 0.1898, 0.867], ["O", 0.9955, 0.4168, 0.4699], ["Si", 0.1841, 0.1805, 0.5792], ["O", 0.2648, 0.3678, 0.7268], ["Si", 0.7829, 0.6773, 0.8722], ["Si", 0.8671, 0.4049, 0.4793], ["Si", 0.2621, 0.229, 0.964], ["O", 0.2389, 0.6102, 0.624], ["O", 0.3275, 0.1993, 0.6817], ["O", 0.3285, 0.8833, 0.9719], ["O", 0.5471, 0.7539, 0.4793], ["O", 0.2838, 0.5963, 0.8604], ["O", 0.15, 0.2828, 0.7803], ["O", 0.3613, 0.465, 0.5737], ["Si", 0.9171, 0.5904, 0.6835], ["O", 0.9134, 0.2625, 0.7565], ["Si", 0.2343, 0.0, 0.8046], ["O", 0.2894, 0.9518, 0.5505], ["O", 0.615, 0.6695, 0.7874], ["Si", 0.6389, 0.2163, 0.6317], ["Si", 0.7105, 0.0149, 0.9115], ["Si", 0.5129, 0.6285, 0.4887], ["O", 0.6216, 0.5518, 0.4824], ["Tm", 0.1126, 0.476, 0.632], ["Si", 0.1398, 0.8629, 0.8654], ["O", 0.1675, 0.8158, 0.5922], ["O", 0.5433, 0.3099, 0.9489], ["Si", 0.5237, 0.5647, 0.7904], ["O", 0.9588, 0.3944, 0.5551], ["O", 0.5523, 0.1531, 0.751], ["Si", 0.8149, 0.8272, 0.5541], ["O", 0.784, 0.5567, 0.8523], ["Tm", 0.2452, 0.6507, 0.8025], ["O", 0.1086, 0.8282, 0.9596], ["Si", 0.446, 0.202, 0.5747], ["Si", 0.6218, 0.2087, 0.7178], ["O", 0.2966, 0.7262, 0.7437], ["O", 0.9606, 0.3519, 0.9574], ["O", 0.132, 0.1356, 0.4419], ["Si", 0.5456, 0.4484, 0.7117], ["O", 0.4765, 0.5734, 0.9015], ["Tm", 0.3846, 0.5024, 0.6293], ["Si", 0.8756, 0.188, 0.7207], ["Tm", 0.664, 0.0783, 0.7901], ["O", 0.8253, 0.9782, 0.8101], ["O", 0.2155, 0.8826, 0.8276], ["Si", 0.9908, 0.9755, 0.6892], ["Si", 0.5566, 0.6681, 0.9191], ["O", 0.628, 0.3447, 0.7212], ["O", 0.4195, 0.6418, 0.801], ["O", 0.5468, 0.1813, 0.4605], ["O", 0.1267, 0.9773, 0.685], ["O", 0.468, 0.245, 0.5309], ["O", 0.1, 0.7331, 0.8584], ["O", 0.9066, 0.6459, 0.7248], ["O", 0.3602, 0.3252, 0.7928], ["O", 0.2519, 0.6516, 0.5513], ["Tm", 0.9066, 0.5635, 0.5622], ["Tm", 0.2923, 0.0312, 0.6743], ["O", 0.6329, 0.158, 0.9885], ["O", 0.0412, 0.6962, 0.4499], ["O", 0.6772, 0.6786, 0.8999], ["Si", 0.4316, 0.0812, 0.848], ["O", 0.7186, 0.3289, 0.6371], ["O", 0.8048, 0.2875, 0.4815], ["O", 0.4714, 0.0685, 0.5721], ["O", 0.2077, 0.5691, 0.4407], ["O", 0.2255, 0.8792, 0.9009], ["O", 0.7, 0.8167, 0.5296], ["O", 0.3566, 0.1338, 0.9667], ["O", 0.5611, 0.4673, 0.8185], ["O", 0.1546, 0.0954, 0.8241], ["O", 0.9176, 0.1852, 0.5858], ["Si", 0.7753, 0.7033, 0.626], ["Tm", 0.8508, 0.0361, 0.6016], ["O", 0.9238, 0.9794, 0.6512], ["O", 0.4675, 0.8422, 0.7663], ["O", 0.7651, 0.271, 0.941], ["Si", 0.285, 0.2866, 0.8806], ["O", 0.6255, 0.1217, 0.9156], ["O", 0.8235, 0.5095, 0.509], ["O", 0.8774, 0.3998, 0.8135], ["O", 0.6162, 0.9563, 0.4758], ["O", 0.5007, 0.5038, 0.7497], ["O", 0.5, 0.7929, 0.9141], ["O", 0.0624, 0.6096, 0.5881], ["Si", 0.9742, 0.3023, 0.5868], ["Si", 0.4055, 0.7945, 0.7288], ["O", 0.6037, 0.5447, 0.6872], ["O", 0.9811, 0.8581, 0.7153], ["O", 0.8832, 0.8996, 0.4432], ["O", 0.9019, 0.6943, 0.8935], ["O", 0.3119, 0.3355, 0.9879], ["Si", 0.4417, 0.1854, 0.4906], ["O", 0.6497, 0.9309, 0.8813], ["Si", 0.1233, 0.2257, 0.8193], ["O", 0.2131, 0.4945, 0.7851], ["O", 0.9869, 0.2175, 0.8254], ["O", 0.3224, 0.2165, 0.4731], ["O", 0.8998, 0.7325, 0.5372], ["Tm", 0.2013, 0.073, 0.4926], ["Si", 0.8838, 0.4667, 0.8527], ["O", 0.1099, 0.2835, 0.5978], ["O", 0.7949, 0.4753, 0.4446], ["O", 0.1529, 0.1686, 0.9832], ["O", 0.9999, 0.538, 0.8534], ["O", 0.0905, 0.9382, 0.4788], ["O", 0.9511, 0.0782, 0.7171], ["Si", 0.3193, 0.3296, 0.688], ["O", 0.7851, 0.4902, 0.9455], ["Tm", 0.9237, 0.0566, 0.8504], ["O", 0.0415, 0.5494, 0.6765], ["O", 0.8828, 0.687, 0.6534], ["O", 0.3608, 0.0396, 0.8123], ["O", 0.4771, 0.64, 0.6367], ["O", 0.833, 0.4824, 0.6789], ["Si", 0.881, 0.2726, 0.8003], ["O", 0.8768, 0.3842, 0.8886], ["O", 0.7752, 0.5997, 0.5974], ["O", 0.545, 0.1367, 0.8316], ["Si", 0.6415, 0.2196, 0.9465], ["Si", 0.527, 0.8776, 0.8787], ["Si", 0.9549, 0.7543, 0.746], ["Si", 0.3381, 0.5509, 0.5411], ["O", 0.5145, 0.8084, 0.8402], ["O", 0.4237, 0.5868, 0.4567], ["O", 0.323, 0.9437, 0.6254], ["O", 0.372, 0.3927, 0.8748], ["Si", 0.2511, 0.3744, 0.7719], ["O", 0.8708, 0.9465, 0.5491], ["O", 0.4968, 0.8799, 0.5352], ["Si", 0.8358, 0.3654, 0.6567], ["Si", 0.7525, 0.5721, 0.4744], ["O", 0.7007, 0.1133, 0.6139], ["Si", 0.8481, 0.3761, 0.9339], ["O", 0.352, 0.4035, 0.4339], ["O", 0.2022, 0.9849, 0.7622], ["O", 0.7459, 0.1516, 0.7292], ["O", 0.8562, 0.7915, 0.7736], ["O", 0.8763, 0.2635, 0.6834], ["O", 0.9389, 0.3792, 0.6257], ["Si", 0.3103, 0.5057, 0.4601], ["Tm", 0.9677, 0.8139, 0.4861], ["O", 0.8251, 0.059, 0.895], ["O", 0.2799, 0.7024, 0.9399], ["Si", 0.7836, 0.8518, 0.8049], ["O", 0.1544, 0.1702, 0.5359], ["O", 0.7233, 0.9476, 0.9505], ["Tm", 0.1726, 0.8488, 0.7293], ["O", 0.6705, 0.7271, 0.6536], ["O", 0.4415, 0.9822, 0.8784], ["Si", 0.2321, 0.9372, 0.5934], ["Si", 0.2332, 0.8292, 0.9431], ["O", 0.2792, 0.4992, 0.9279], ["Si", 0.0219, 0.6443, 0.8804], ["O", 0.2357, 0.2675, 0.9215], ["O", 0.1591, 0.0553, 0.5982], ["O", 0.0832, 0.6054, 0.9182], ["O", 0.3157, 0.2136, 0.5866], ["Tm", 0.4866, 0.3189, 0.8284], ["Si", 0.5611, 0.6649, 0.6699], ["Si", 0.3535, 0.5265, 0.8891], ["O", 0.3462, 0.8968, 0.7065], ["O", 0.178, 0.2952, 0.8537], ["O", 0.4039, 0.0517, 0.5012], ["O", 0.5932, 0.1834, 0.6741], ["O", 0.7772, 0.7765, 0.842], ["Si", 0.1957, 0.5962, 0.9418], ["O", 0.5724, 0.6519, 0.9652], ["O", 0.4425, 0.4004, 0.6847], ["Si", 0.4189, 0.9844, 0.5419], ["O", 0.075, 0.7394, 0.7655], ["Si", 0.1801, 0.679, 0.5896], ["Si", 0.5496, 0.7859, 0.7965], ["O", 0.5001, 0.7335, 0.7037], ["O", 0.4549, 0.6116, 0.5285], ["O", 0.777, 0.198, 0.8119]]}, "structure_after_r2scan": {"lattice_angstrom": [[12.012, 0.0, 0.0], [0.0, 12.012, 0.0], [0.0, 0.0, 35.526]], "sites_fractional": [["In", 0.9998, 0.0063, 0.4162], ["In", 0.237, 0.2353, 0.4205], ["In", 0.0281, 0.5146, 0.4292], ["In", 0.1745, 0.7476, 0.4352], ["In", 0.5471, 0.0083, 0.4306], ["In", 0.7618, 0.2968, 0.4306], ["In", 0.4664, 0.482, 0.4001], ["In", 0.7925, 0.7734, 0.4178], ["P", 0.122, 0.375, 0.3812], ["As", 0.3822, 0.1067, 0.3844], ["P", 0.1224, 0.8728, 0.3784], ["As", 0.3561, 0.6532, 0.3786], ["P", 0.6234, 0.3644, 0.3789], ["As", 0.8622, 0.1444, 0.3841], ["P", 0.637, 0.8769, 0.382], ["As", 0.8902, 0.6178, 0.3783], ["In", 0.0028, 0.2524, 0.339], ["In", 0.2498, 0.9991, 0.3388], ["In", 0.0046, 0.7483, 0.3363], ["In", 0.2434, 0.5022, 0.3387], ["In", 0.4957, 0.236, 0.3384], ["In", 0.7496, 0.0074, 0.3388], ["In", 0.5065, 0.7526, 0.3384], ["In", 0.7481, 0.5023, 0.3387], ["P", 0.125, 0.125, 0.2958], ["As", 0.375, 0.375, 0.2958], ["P", 0.125, 0.625, 0.2958], ["As", 0.375, 0.875, 0.2958], ["P", 0.625, 0.125, 0.2958], ["As", 0.875, 0.375, 0.2958], ["P", 0.625, 0.625, 0.2958], ["As", 0.875, 0.875, 0.2958], ["In", 0.004, 0.0, 0.2536], ["In", 0.246, 0.25, 0.2536], ["In", 0.004, 0.5, 0.2536], ["In", 0.246, 0.75, 0.2536], ["In", 0.504, 0.0, 0.2536], ["In", 0.746, 0.25, 0.2536], ["In", 0.504, 0.5, 0.2536], ["In", 0.746, 0.75, 0.2536], ["P", 0.125, 0.375, 0.2113], ["As", 0.375, 0.125, 0.2113], ["P", 0.125, 0.875, 0.2113], ["As", 0.375, 0.625, 0.2113], ["P", 0.625, 0.375, 0.2113], ["As", 0.875, 0.125, 0.2113], ["P", 0.625, 0.875, 0.2113], ["As", 0.875, 0.625, 0.2113], ["In", 0.004, 0.25, 0.1691], ["In", 0.246, 0.0, 0.1691], ["In", 0.004, 0.75, 0.1691], ["In", 0.246, 0.5, 0.1691], ["In", 0.504, 0.25, 0.1691], ["In", 0.746, 0.0, 0.1691], ["In", 0.504, 0.75, 0.1691], ["In", 0.746, 0.5, 0.1691], ["P", 0.125, 0.125, 0.1268], ["As", 0.375, 0.375, 0.1268], ["P", 0.125, 0.625, 0.1268], ["As", 0.375, 0.875, 0.1268], ["P", 0.625, 0.125, 0.1268], ["As", 0.875, 0.375, 0.1268], ["P", 0.625, 0.625, 0.1268], ["As", 0.875, 0.875, 0.1268], ["In", 0.0032, 0.001, 0.0845], ["In", 0.2436, 0.248, 0.0877], ["In", 0.9907, 0.5098, 0.0842], ["In", 0.2473, 0.7496, 0.0854], ["In", 0.5111, 0.9921, 0.0861], ["In", 0.7428, 0.2545, 0.0812], ["In", 0.5081, 0.5007, 0.0848], ["In", 0.7471, 0.7474, 0.0813], ["P", 0.1027, 0.3604, 0.0502], ["As", 0.3818, 0.1255, 0.0507], ["P", 0.1323, 0.8801, 0.044], ["As", 0.3745, 0.6215, 0.0416], ["P", 0.6125, 0.3796, 0.0378], ["As", 0.8708, 0.1181, 0.0393], ["P", 0.6089, 0.8641, 0.0375], ["As", 0.8671, 0.6242, 0.0325], ["In", 0.0032, 0.2441, 0.999], ["In", 0.2644, 0.0088, 0.0035], ["In", 0.0434, 0.7264, 0.0029], ["In", 0.249, 0.4624, 0.0159], ["In", 0.4757, 0.2451, 0.998], ["In", 0.7228, 0.0043, 0.0002], ["In", 0.4658, 0.7591, 0.992], ["In", 0.7016, 0.5158, 0.9901], ["O", 0.2641, 0.3711, 0.6534], ["O", 0.7932, 0.6768, 0.4678], ["O", 0.5288, 0.2296, 0.6027], ["O", 0.7903, 0.8032, 0.5994], ["O", 0.6588, 0.8564, 0.7893], ["O", 0.1465, 0.5741, 0.9853], ["O", 0.292, 0.4625, 0.5047], ["O", 0.0307, 0.9165, 0.8687], ["Si", 0.5936, 0.8279, 0.505], ["O", 0.3682, 0.1672, 0.8676], ["O", 0.02, 0.4027, 0.4731], ["Si", 0.1815, 0.1477, 0.5763], ["O", 0.2848, 0.3465, 0.7264], ["Si", 0.7786, 0.6539, 0.8696], ["Si", 0.9154, 0.3692, 0.498], ["Si", 0.2567, 0.2155, 0.9624], ["O", 0.239, 0.588, 0.6243], ["O", 0.3368, 0.1758, 0.6807], ["O", 0.327, 0.869, 0.9702], ["O", 0.5509, 0.7207, 0.481], ["O", 0.2743, 0.5751, 0.8604], ["O", 0.1698, 0.2419, 0.7757], ["O", 0.3538, 0.4403, 0.576], ["Si", 0.9217, 0.564, 0.6769], ["O", 0.9171, 0.2538, 0.7491], ["Si", 0.2279, 0.9711, 0.8029], ["O", 0.286, 0.9225, 0.5509], ["O", 0.6101, 0.6445, 0.7876], ["Si", 0.6383, 0.1867, 0.6278], ["Si", 0.7131, 0.004, 0.9074], ["Si", 0.5261, 0.593, 0.4906], ["O", 0.6386, 0.522, 0.4847], ["Tm", 0.1241, 0.4419, 0.6271], ["Si", 0.1353, 0.8382, 0.865], ["O", 0.1626, 0.7881, 0.5923], ["O", 0.5402, 0.2941, 0.9452], ["Si", 0.5272, 0.5328, 0.7894], ["O", 0.9557, 0.3515, 0.5428], ["O", 0.578, 0.1179, 0.7456], ["Si", 0.8129, 0.8006, 0.5534], ["O", 0.7812, 0.5348, 0.849], ["Tm", 0.2431, 0.6155, 0.8008], ["O", 0.1078, 0.8143, 0.9586], ["Si", 0.4411, 0.1748, 0.5732], ["Si", 0.637, 0.1814, 0.7118], ["O", 0.3005, 0.6938, 0.7422], ["O", 0.9586, 0.3343, 0.9537], ["O", 0.1241, 0.1035, 0.4408], ["Si", 0.5572, 0.4222, 0.7093], ["O", 0.4692, 0.5529, 0.9002], ["Tm", 0.391, 0.4885, 0.6304], ["Si", 0.8934, 0.1765, 0.7123], ["Tm", 0.6654, 0.0531, 0.791], ["O", 0.8326, 0.952, 0.8056], ["O", 0.2092, 0.8562, 0.8265], ["Si", 0.0003, 0.9563, 0.687], ["Si", 0.552, 0.6465, 0.9172], ["O", 0.6393, 0.3173, 0.7166], ["O", 0.4125, 0.5892, 0.8005], ["O", 0.5345, 0.1566, 0.4614], ["O", 0.1356, 0.9481, 0.6824], ["O", 0.4566, 0.2203, 0.5301], ["O", 0.0916, 0.7103, 0.8579], ["O", 0.9083, 0.6244, 0.7173], ["O", 0.3711, 0.3046, 0.7942], ["O", 0.2643, 0.6318, 0.5518], ["Tm", 0.9019, 0.5425, 0.5647], ["Tm", 0.3037, 0.0048, 0.6746], ["O", 0.625, 0.1416, 0.9858], ["O", 0.0258, 0.6743, 0.4537], ["O", 0.6694, 0.6568, 0.8957], ["Si", 0.4254, 0.0594, 0.8468], ["O", 0.7252, 0.2947, 0.6333], ["O", 0.8328, 0.2749, 0.4828], ["O", 0.4679, 0.0415, 0.571], ["O", 0.2141, 0.5723, 0.4447], ["O", 0.2244, 0.8575, 0.8991], ["O", 0.6964, 0.791, 0.5313], ["O", 0.351, 0.1203, 0.9641], ["O", 0.5742, 0.4393, 0.8175], ["O", 0.1399, 0.0637, 0.8209], ["O", 0.9119, 0.1568, 0.5804], ["Si", 0.775, 0.6871, 0.6248], ["Tm", 0.8505, 0.0037, 0.5992], ["O", 0.9306, 0.9596, 0.6493], ["O", 0.4637, 0.8129, 0.7683], ["O", 0.7625, 0.2505, 0.9399], ["Si", 0.2789, 0.2637, 0.879], ["O", 0.6224, 0.1061, 0.9123], ["O", 0.8434, 0.4893, 0.5078], ["O", 0.8764, 0.381, 0.8097], ["O", 0.6161, 0.9267, 0.4763], ["O", 0.515, 0.4746, 0.7479], ["O", 0.497, 0.7729, 0.9134], ["O", 0.0708, 0.5745, 0.5836], ["Si", 0.9719, 0.2706, 0.5796], ["Si", 0.41, 0.7643, 0.7295], ["O", 0.6115, 0.5209, 0.6847], ["O", 0.9814, 0.8401, 0.7132], ["O", 0.8971, 0.8893, 0.4444], ["O", 0.8944, 0.6688, 0.8928], ["O", 0.3079, 0.3223, 0.9858], ["Si", 0.4309, 0.1593, 0.4899], ["O", 0.6484, 0.9103, 0.8813], ["Si", 0.125, 0.1974, 0.8146], ["O", 0.2069, 0.4574, 0.7847], ["O", 0.9885, 0.2006, 0.8175], ["O", 0.3103, 0.1887, 0.4729], ["O", 0.8984, 0.7031, 0.54], ["Tm", 0.2032, 0.0371, 0.489], ["Si", 0.88, 0.4438, 0.8499], ["O", 0.105, 0.2575, 0.5922], ["O", 0.8015, 0.4685, 0.4372], ["O", 0.1486, 0.1566, 0.9827], ["O", 0.9968, 0.5134, 0.8534], ["O", 0.134, 0.8706, 0.4779], ["O", 0.9724, 0.0678, 0.7125], ["Si", 0.3312, 0.306, 0.6868], ["O", 0.7811, 0.4702, 0.9428], ["Tm", 0.934, 0.0364, 0.8447], ["O", 0.0421, 0.513, 0.6704], ["O", 0.8933, 0.6607, 0.6457], ["O", 0.3504, 0.0205, 0.8117], ["O", 0.4837, 0.6291, 0.6374], ["O", 0.8328, 0.4605, 0.6702], ["Si", 0.883, 0.2571, 0.7931], ["O", 0.8674, 0.3601, 0.8853], ["O", 0.7609, 0.588, 0.5947], ["O", 0.5396, 0.1124, 0.8299], ["Si", 0.6371, 0.2023, 0.944], ["Si", 0.5264, 0.8562, 0.8781], ["Si", 0.9535, 0.7298, 0.7412], ["Si", 0.3433, 0.5242, 0.5417], ["O", 0.5184, 0.7835, 0.8399], ["O", 0.4357, 0.5535, 0.4588], ["O", 0.3206, 0.9167, 0.6248], ["O", 0.363, 0.3725, 0.8745], ["Si", 0.2624, 0.3445, 0.7711], ["O", 0.8776, 0.9144, 0.5445], ["O", 0.4917, 0.8512, 0.5345], ["Si", 0.8421, 0.3426, 0.649], ["Si", 0.7681, 0.5459, 0.4725], ["O", 0.7, 0.0833, 0.61], ["Si", 0.8438, 0.3559, 0.9312], ["O", 0.3383, 0.3902, 0.4324], ["O", 0.2031, 0.9511, 0.7601], ["O", 0.7657, 0.1356, 0.7137], ["O", 0.8533, 0.7607, 0.7693], ["O", 0.9094, 0.2519, 0.6743], ["O", 0.9302, 0.3663, 0.6121], ["Si", 0.3096, 0.492, 0.4609], ["Tm", 0.9689, 0.7997, 0.4895], ["O", 0.8161, 0.0506, 0.8841], ["O", 0.2768, 0.685, 0.9397], ["Si", 0.7888, 0.826, 0.8016], ["O", 0.1494, 0.1327, 0.5334], ["O", 0.7447, 0.9484, 0.9471], ["Tm", 0.1761, 0.8161, 0.7257], ["O", 0.6809, 0.7093, 0.6563], ["O", 0.4386, 0.9585, 0.8762], ["Si", 0.2284, 0.9094, 0.5933], ["Si", 0.232, 0.8127, 0.942], ["O", 0.2724, 0.482, 0.9282], ["Si", 0.0157, 0.6209, 0.8802], ["O", 0.2259, 0.2505, 0.9196], ["O", 0.1535, 0.0268, 0.5973], ["O", 0.0773, 0.5881, 0.9185], ["O", 0.3102, 0.1839, 0.5857], ["Tm", 0.4923, 0.2992, 0.8326], ["Si", 0.5696, 0.6447, 0.6708], ["Si", 0.3449, 0.506, 0.8891], ["O", 0.3536, 0.8655, 0.706], ["O", 0.176, 0.2642, 0.8501], ["O", 0.3957, 0.0244, 0.5012], ["O", 0.5899, 0.1573, 0.6697], ["O", 0.7797, 0.7538, 0.8392], ["Si", 0.1904, 0.5808, 0.9419], ["O", 0.5715, 0.6325, 0.963], ["O", 0.4531, 0.377, 0.6821], ["Si", 0.4144, 0.9559, 0.5413], ["O", 0.0724, 0.7094, 0.7607], ["Si", 0.1838, 0.6526, 0.5883], ["Si", 0.5557, 0.7646, 0.7965], ["O", 0.5111, 0.7065, 0.7065], ["O", 0.4667, 0.5724, 0.5304], ["O", 0.78, 0.1791, 0.803]]}, "definitions": "The barrier for holes is the channel's valence edge less the insulator's, and that for electrons is the insulator's conduction edge less the channel's. By our own rule, the glass's valence edge passes over one filled level for every 20 anions, which in oxides usually puts it 0.2 to 0.7 eV under the highest, and with nitrogen can put it further. Its conduction edge passes over up to as many empty levels that are spread over fewer than ten atoms.", "run_times": ["r²SCAN and HSE06 on the channel's crystal in our DFT code (8 atoms): 118 s on 16 vCPUs (AMD EPYC).", "melt, quench and vibrations of the glass with PET-MAD, 6 runs (116 atoms): 1,670 to 2,416 s each on 4 vCPUs (AMD EPYC, Intel Xeon).", "r²SCAN relaxation of the glass in our DFT code, 6 runs (116 atoms): 146 to 759 s each on 16 vCPUs (AMD EPYC, Intel Xeon).", "levels of the glass in our DFT code, once with HSE06 and twice with dielectric-dependent PBE0, 6 runs (116 atoms): 254 to 1,258 s each on 16 vCPUs (AMD EPYC, Intel Xeon).", "melt and quench of the insulator on the channel with PET-MAD, 10 runs (274 atoms): 614 to 1,724 s each on 16 vCPUs (AMD EPYC, Intel Xeon).", "r²SCAN relaxation of the stack in our DFT code, 10 runs (274 atoms): 317 to 895 s each on 16 vCPUs (AMD EPYC, Intel Xeon)."]}